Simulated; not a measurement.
{"formula": "Hg(AsF6)Br", "space_group": "P1", "property": "phonon spectrum", "method": {"name": "harmonic phonons by finite displacements in r²SCAN+rVV10", "program": "Our DFT code for the forces and phonopy 4.13 for the interpolation, with our own scripts for the force constants and sums", "known_error": "In our tests of r²SCAN, 11 of 136 crystals with a measured structure had an imaginary mode, and in 7 crystals whose lowest mode was at 20i to 73i cm⁻¹, VASP's lay within 9 cm⁻¹ of it."}, "notes": ["The LO–TO splitting is from Born charges and ε∞ found by perturbation theory in our DFT code with r²SCAN.", "The optical frequencies at Γ are without the shift of the longitudinal modes.", "The zone's boundary is listed only where a wave doubles the cell.", "A negative frequency is an imaginary one.", "Wavevectors q are in the reciprocal axes of the conventional cell.", "The values leave out spin–orbit coupling.", "The remaining notes are on the crystal's structure and ground state.", "The gap of a halide in r²SCAN+rVV10 is typically 25 to 35% too narrow, by our tests."], "caution": "Some of these results are doubtful; see the notes after them.", "structure": {"cell": {"a": 4.637, "b": 5.338, "c": 5.906, "alpha": 93.18, "beta": 89.72, "gamma": 100.27}, "sites": [["Hg", "1a", 0, 0, 0], ["As", "1a", 0.9857, 0.4416, 0.6173], ["Br", "1a", 0.4847, 0.9215, 0.1625], ["F", "1a", 0.1316, 0.3633, 0.3584], ["F", "1a", 0.1936, 0.7472, 0.6295], ["F", "1a", 0.2665, 0.3303, 0.7605], ["F", "1a", 0.7074, 0.5467, 0.4842], ["F", "1a", 0.7846, 0.1314, 0.6291], ["F", "1a", 0.8455, 0.511, 0.887]], "relaxed_in": "r²SCAN+rVV10", "starting_structure": "a calculated one from the Alexandria database"}, "values": {"has_imaginary_modes": null, "highest_frequency_cm-1": 745, "optical_frequencies_at_gamma_cm-1": [36, 41, 70, 84, 96, 106, 120, 133, 198, 231, 250, 255, 354, 362, 364, 374, 380, 397, 549, 555, 650, 660, 668, 720], "highest_longitudinal_frequency_at_gamma_cm-1": 745, "frequencies_at_zone_boundary_cm-1": {"q = (1/2, 1/2, 1/2)": [-7, 32, 43, 46, 64, 77, 85, 94, 101, 110, 167, 198, 224, 258, 260, 354, 360, 366, 381, 388, 402, 548, 560, 649, 671, 677, 729], "q = (0, 1/2, 1/2)": [7, 25, 26, 43, 50, 66, 89, 91, 107, 116, 134, 194, 237, 253, 256, 351, 363, 369, 382, 384, 409, 547, 556, 653, 668, 681, 726], "q = (1/2, 0, 0)": [8, 34, 35, 52, 63, 78, 84, 91, 101, 109, 170, 202, 221, 257, 258, 354, 362, 366, 373, 386, 403, 549, 556, 647, 668, 678, 733], "q = (1/2, 1/2, 0)": [24, 30, 38, 49, 66, 77, 79, 95, 105, 112, 165, 199, 225, 257, 260, 354, 361, 367, 378, 388, 400, 551, 562, 647, 670, 673, 729], "q = (0, 1/2, 0)": [24, 37, 40, 44, 52, 65, 87, 92, 109, 112, 136, 200, 236, 251, 256, 352, 363, 364, 379, 386, 418, 546, 552, 651, 665, 697, 733], "q = (0, 0, 1/2)": [24, 29, 33, 45, 54, 65, 75, 93, 107, 119, 136, 201, 232, 250, 258, 354, 361, 363, 376, 385, 421, 549, 553, 655, 660, 687, 740], "q = (1/2, 0, 1/2)": [26, 32, 42, 46, 59, 72, 87, 93, 103, 115, 166, 199, 223, 257, 259, 354, 362, 367, 374, 387, 402, 548, 559, 648, 668, 677, 729]}, "dispersion_cm-1": {"(ζ, 0, 0)": {"ζ = 0": [0, 0, 0, 37, 45, 70, 84, 96, 106, 121, 133, 217, 231, 251, 255, 355, 362, 370, 376, 383, 399, 550, 555, 650, 665, 674, 726], "ζ = 1/6*": [-22, 25, 37, 40, 55, 63, 84, 94, 104, 118, 139, 216, 229, 252, 256, 356, 362, 368, 374, 385, 400, 551, 554, 649, 666, 675, 727], "ζ = 1/4*": [-18, 30, 36, 50, 59, 64, 84, 93, 102, 116, 147, 213, 227, 253, 257, 356, 362, 367, 374, 385, 401, 551, 554, 648, 667, 676, 729], "ζ = 1/2": [8, 34, 35, 52, 63, 78, 84, 91, 101, 109, 170, 202, 221, 257, 258, 354, 362, 366, 373, 386, 403, 549, 556, 647, 668, 678, 733]}, "(0, ζ, 0)": {"ζ = 0": [0, 0, 0, 40, 47, 70, 91, 105, 106, 124, 134, 198, 232, 251, 255, 355, 363, 364, 380, 385, 419, 550, 555, 651, 663, 696, 730], "ζ = 1/24*": [-2, 3, 8, 40, 47, 70, 91, 104, 107, 124, 134, 198, 232, 251, 255, 354, 363, 364, 380, 385, 419, 550, 555, 651, 663, 696, 730], "ζ = 1/4*": [15, 25, 35, 42, 47, 66, 89, 96, 109, 118, 135, 199, 234, 251, 255, 353, 363, 364, 380, 385, 418, 549, 553, 651, 664, 696, 731], "ζ = 1/2": [24, 37, 40, 44, 52, 65, 87, 92, 109, 112, 136, 200, 236, 251, 256, 352, 363, 364, 379, 386, 418, 546, 552, 651, 665, 697, 733]}, "(0, 0, ζ)": {"ζ = 0": [0, 0, 0, 38, 43, 72, 86, 106, 108, 123, 135, 198, 231, 251, 256, 355, 362, 364, 375, 385, 421, 549, 556, 655, 660, 687, 739], "ζ = 1/4*": [15, 22, 31, 39, 43, 68, 82, 101, 107, 121, 135, 200, 231, 251, 257, 354, 362, 363, 376, 385, 421, 549, 554, 654, 661, 687, 740], "ζ = 1/2": [24, 29, 33, 45, 54, 65, 75, 93, 107, 119, 136, 201, 232, 250, 258, 354, 361, 363, 376, 385, 421, 549, 553, 655, 660, 687, 740]}}, "density_of_states": {"bin_width_cm-1": 40, "percent_of_modes": [9, 13, 14, 3, 2, 7, 7, 0, 4, 14, 4, 0, 0, 7, 0, 0, 10, 2, 4], "percent_imaginary": 0.9}, "mean_frequency_cm-1": null, "zero_point_energy_meV_per_atom": null, "vibrational_entropy_J_per_K_mol_atoms": null, "isochoric_heat_capacity_J_per_K_mol_atoms": null}, "ground_state": {"method": "r²SCAN+rVV10", "program": "our DFT code", "energy_above_hull_meV_per_atom": 0, "magnetic_order": "none"}, "notes_on_the_results": {"notes": ["The force constants are from frozen waves at 8 distinct wavevectors, on a superlattice that is at least 9 Å across. One more wave was calculated, where the interpolation was imaginary. 4 further waves were calculated apart, and the interpolation doesn't use them.", "It isn't settled whether any mode is imaginary. The lowest calculated mode is 7i cm⁻¹ at q = (1/2, 1/2, 1/2). That mode's stiffness is within the calculation's noise of zero. It has 76% of its kinetic energy on F and 22% on Br. F moves furthest.", "The sums over the modes don't count as values, since they need every mode to be real, which is in doubt. With every imaginary mode, which is 0.9% of all, taken as a real one of the same size, the sums over the zone give a mean frequency of 290 cm⁻¹, a zero-point energy of 53.9 meV per atom, and at 298 K an entropy of 30.2 and a heat capacity of 20.3 J/(K·mol of atoms). The lowest gap in the spectrum runs from 170 to 194 cm⁻¹.", "The dispersion's lines are in the reciprocal axes of the conventional cell, and run from Γ up to the wave that doubles the primitive cell. A point with * is interpolated, which is least sure for the lowest branches, and can make a real mode imaginary. At ζ = 0 the longitudinal modes have their shift for that direction. On a superlattice under 10 Å across, a low mode with * can be off by half or more, as one was in our test of HfVGe. A mode with * that lies below the lowest calculated one may be the interpolation's own error. Here the interpolation may well make the lowest modes too soft."]}, "run_times": {"this_property": ["Our DFT code, r²SCAN+rVV10 single point, 383 runs: from 5 s (9 atoms, 192 k-points) to 2.2 min (72 atoms, 24 k-points) on 16 vCPUs, summing to 3.2 h.", "Our DFT code, r²SCAN+rVV10 single point (9 atoms, 160 k-points): 45 s on 4 vCPUs (Intel Xeon).", "Our DFT code, r²SCAN DFPT permittivity and Born charges with their ground state (9 atoms, 120 k-points, further k-points of its own for the field's response): 2.6 min on 16 vCPUs (Intel Xeon).", "phonopy, phonon spectrum and thermal properties from given force constants (9 atoms): 3 s on 4 vCPUs (Intel Xeon).", "phonopy, phonon density of states from given force constants (9 atoms): 2 s on 4 vCPUs (AMD EPYC).", "phonopy, phonon dispersion from given force constants (9 atoms): 2 s on 4 vCPUs (AMD EPYC).", "Together these used 52 vCPU-hours."]}}